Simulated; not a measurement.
{"formula": "Cs2US2Br4", "space_group": "C2/m", "property": "band gap", "method": {"name": "HSE06, without phonons or spin–orbit coupling, but for the values that name the coupling", "program": "dft", "known_error": "In our three tests on gaps that end in an empty f level, HSE06 without spin–orbit coupling lay 0 to 1.1 eV above the measured optical gap."}, "notes": ["The change that spin–orbit coupling makes to the gap is from HSE06 made self-consistent with it.", "Coordinates of k are in the reciprocal axes of the conventional cell."], "structure": {"cell": {"a": 12.857, "b": 7.688, "c": 6.199, "beta": 88.04}, "sites": [["Cs", "4i", 0.3324, 0, 0.2606], ["U", "2a", 0, 0, 0], ["S", "4i", 0.1484, 0, 0.7692], ["Br", "8j", 0.0895, 0.2568, 0.2436]], "relaxed_in": "r²SCAN+rVV10", "starting_structure": "a calculated one from the Alexandria database"}, "values": {"band_gap_eV": 2.55, "gap_type": "indirect", "valence_top_at": "Γ", "conduction_bottom_at": "zone-boundary point k = (0.5, 0.5, 0)", "least_direct_gap_eV": 2.62, "least_direct_gap_at": "zone-boundary point k = (0.5, 0.5, 0)", "band_gap_with_spin_orbit_eV": 2.24, "least_direct_gap_with_spin_orbit_eV": 2.32}, "ground_state": {"method": "r²SCAN+rVV10", "program": "dft", "energy_above_hull_meV_per_atom": 113, "band_gap_eV": 1.37, "band_gap_with_spin_orbit_eV": 1.08, "magnetic_order": "none"}, "run_times": {"this_property": ["HSE06 single point with band energies, 2 runs (9 atoms): 76 s (18 k-points, bands at 1 k-point) and 4.1 min (50 k-points, bands at 6 k-points) on 16 vCPUs (Intel Xeon).", "HSE06+SOC single point with band energies (9 atoms, 18 k-points, bands at 1 k-point): 4.5 min on 16 vCPUs (Intel Xeon).", "Together these used 2.6 vCPU-hours."]}}